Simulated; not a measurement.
{"formula": "Mg3ZnO4", "space_group": "Pm-3m", "property": "point defect", "of": {"defect": "Ho on Zn's site"}, "method": {"name": "r²SCAN supercell at one k-point, searched from several starting structures in PBEsol, relaxed in VASP, given its energies by single points in our DFT code, corrected for its size, and set against HSE06's band edges, with the 4f electrons of Ho held in the core, as many as Ho³⁺ has", "program": "VASP 6.6.1 for the supercells' structures, with our DFT code for their energies, our DFT code for the band edges and the permittivity, and pydefect 0.10.1 for the correction", "known_error": "This sort of defect wasn't checked systematically, but donors' levels deeper than 0.1 eV were 0.4 eV from measured ones on average, and anion vacancies' 0.6 eV; any level at which the 4f shell of Ho gains or loses an electron is missing, and so is any charge that needs one; formation energies were 0.5 eV off for Schottky and Frenkel pairs, nearly all in halides, and a like calculation of neutral oxygen vacancies was 0.8 eV off. All those tests but the oxygen vacancies' had VASP's energies for the supercells, and not our DFT code's. The cells weren't relaxed again in our DFT code, which would usually change the energies only slightly."}, "notes": ["Charges from +1 to −1 were calculated, in a supercell of 96 atoms whose images lie 10.3 Å apart. There, at one mean-value k-point, away from Γ, VASP relaxed nine defect structures with PBEsol, and then, with r²SCAN, the best at each charge that the defect held. A relaxation stops, often at its first step in the second functional, once it is predicted to gain under 4 meV more in the first or 8 meV in the second, and that gain is counted. One that runs out of steps may have up to 50 meV left. The size correction (after Kumagai and Oba) uses a static permittivity of 12.3.", "The remaining notes are on the crystal's structure and ground state.", "The gap in r²SCAN is typically 20 to 30% too narrow, by our tests."], "caution": "Some of these results are doubtful; see the notes after them.", "structure": {"cell": {"a": 4.223}, "sites": [["Mg", "3c", 0, 0.5, 0.5], ["Zn", "1a", 0, 0, 0], ["O", "1b", 0.5, 0.5, 0.5], ["O", "3d", 0.5, 0, 0]], "relaxed_in": "r²SCAN", "starting_structure": "a calculated one from the Materials Project"}, "values": {"host_band_gap_eV": 4.2, "stable_charges": [1, 0], "further_charges_may_be_stable": true, "transition_levels": [{"charges": "+1/0", "above_valence_band_eV": 4.17, "below_conduction_band_eV": 0.03, "kind": "shallow donor"}], "formation_energy_with_fermi_level_at_valence_band_top_eV": {"+1": -0.94, "0": 3.23}, "formation_energy_with_fermi_level_in_mid_gap_eV": 1.16, "growth_for_these_energies": {"favours_the_defect": "most", "chemical_potentials_from_elements_at_0_K_eV": {"Ho": -4.96, "Zn": 0.0}, "in_equilibrium_with": ["the phases into which the crystal would decompose, in its place", "elemental Zn", "solid ZnO from the Materials Project", "solid Ho₂O₃ from the Materials Project"]}}, "ground_state": {"method": "r²SCAN", "program": "our DFT code", "energy_above_hull_meV_per_atom": 22, "magnetic_order": "none"}, "notes_on_the_results": {"notes": ["Aligned by the mean electrostatic potential, HSE06's valence-band top lies 0.97 eV below r²SCAN's, and its conduction-band bottom 0.21 eV above r²SCAN's, whose gap is 3.02 eV with the supercell's settings. Unless it is said below, a deep level stays put while those edges move, so its depth changes by that edge's shift.", "The formation energies and levels are from single points in our DFT code with r²SCAN, at the same k-point, on the structures that VASP relaxed: the perfect cell's and the defect's at a charge of +1. The elements' energies are our DFT code's too, as the chemical potentials are. The structures, the spins, the orbitals that decide which states count and the band masses are VASP's. So are r²SCAN's own gap and band edges above. Our DFT code holds the 4f electrons of Ho in the core too, with an f projector that was set by agreement with VASP.", "The level (+1/0) is shallow: no deeper state of its electron was found by a search that began in PBEsol, and a hydrogen-like model with a calculated band mass of 0.3 free-electron masses binds it by roughly 0.027 eV.", "At a charge of +1, it has 6 O at 2.17 Å, where Zn had 6 O at 2.11 Å.", "These energies put the crystal 22 meV per atom above its competing phases of other formulas, which is within the functional's error, so it is taken as level with them, which narrows the chemical potentials' range or fixes them.", "The 4f electrons of Ho are held in the core, so any band edge, level or trapping that they would bring is left out. At a charge of −1 the extra electrons spread widely from each of the search's usual starting structures that settled in PBEsol, whose conduction band lies too low. So three distorted starting structures were relaxed again at a k-point where that band lies 1.09 eV higher. None gave a settled structure with those electrons localised in the gap. A DX centre isn't ruled out.", "O₂ is taken as no richer than at 1000 K and 1 bar, and all else is at 0 K. With the Fermi level less than 0.94 eV above the valence-band top its energy is below zero, so it would form until it had pushed the Fermi level back.", "Only the nearest neighbours are listed, so longer bonds may be left out. HSE06 often makes so wide a gap too narrow, by a few tenths of an eV or, in the widest, by over 2 eV, so levels may lie further from one edge or both than is given, and one just inside the true gap may be missed. The edges' error also passes into the formation energies of charged states, and of those with a shallow or localised carrier."]}, "run_times": {"this_property": ["Our DFT code, r²SCAN single point, 2 runs: 4 s (8 atoms, 128 k-points) and 8 s (96 atoms, 1 k-point) on 4 vCPUs.", "Our DFT code, r²SCAN single point (96 atoms, 1 k-point, charged cell): 11 s on 16 vCPUs (Intel Xeon).", "Our DFT code, HSE06 single point with band energies (8 atoms, 5×5×5 k-mesh, bands at 1 k-point): 11 s on 16 vCPUs (AMD EPYC).", "Our DFT code, r²SCAN single point with band energies (8 atoms, 256 k-points, bands at 4 k-points): 3 s on 4 vCPUs (Intel Xeon 6975P-C).", "Our DFT code, r²SCAN DFPT Γ-point phonons, permittivity and Born charges with their ground state (8 atoms, 128 k-points, further k-points of its own for the field's response): 25 s on 4 vCPUs (Intel Xeon 6975P-C).", "pydefect, finite-size charge corrections, 10 runs: 2 to 3 s each on 4 vCPUs, summing to 24 s.", "Its runs, timed or not, include those on the perfect crystal, and any on an element, but not those behind its hull of competing phases."]}}